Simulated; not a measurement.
{"formula": "FeRh3Ir4", "space_group": "C2/m", "property": "orbital make-up of the electronic states", "method": {"name": "r²SCAN, with Löwdin's projections of the states", "program": "our DFT code", "known_error": "In our tests on 61 crystals, our DFT code and VASP agreed within 0.05 eV on a centre and 1 point on a share nine times in ten, but another choice of orbitals often changes a share by 10 to 60% of itself, and typically moves a centre by 0.1 eV, or by 0.3 for an early metal's d and 0.7 for a metal's p."}, "notes": ["Our DFT code projects the states on free atoms' orbitals, made orthogonal by Löwdin's method, and our own script averages over energy, so counts and shares are approximate.", "A shell's centre is the mean energy of the middle 80% of its filled states, over all its element's atoms, and its marks are the means around their 10% and 90% points. Its count includes its share of the bonds, so a formally empty shell has one too.", "Energies are from the Fermi level, and states are counted down to −12 eV. A shell may have gaps between its marks, so its centre is a mean and needn't be a level. Weight in a distant band can pull a mark far out, and the centre too.", "Densities of states are of both spins, and are converged to about 5%, except beside narrow peaks and in dips. Those at the Fermi level are averaged over about 0.1 eV, so beside a steep edge they take in its tail.", "The rest of the states lies in shells that aren't named, such as most elements' outer s, or in no orbital, as between the atoms. Most metals' empty p shells aren't projected on, so their neighbours' counts and shares take in part of that weight.", "These states are calculated without spin–orbit coupling, which would split Ir 5d.", "The remaining notes are on the crystal's structure and ground state.", "r²SCAN puts the magnetic metals Cr, Fe and Co too low in energy beside many of their compounds, so one that has been made can seem unstable, most of all where that element is among its competing phases.", "r²SCAN can give a metal moments that are too large, or that the real one lacks, and can choose the wrong order."], "values": {"filled_shells": {"Fe 3d": {"electrons_per_atom": 6.5, "centre_eV": -3.59, "lower_mark_eV": -5.7, "upper_mark_eV": -1.0}, "Rh 4d": {"electrons_per_atom": 8.2, "centre_eV": -3.23, "lower_mark_eV": -6.0, "upper_mark_eV": -0.7}, "Ir 5d": {"electrons_per_atom": 7.9, "centre_eV": -3.72, "lower_mark_eV": -6.4, "upper_mark_eV": -0.8}}, "states_at_the_fermi_level_per_eV_per_atom": 0.98, "mean_states_per_eV_per_atom_in_ranges_from_the_fermi_level": {"−1.5 to 0 eV": 1.07, "−0.3 to 0 eV": 0.98, "0 to 0.3 eV": 1.0, "0 to 1.5 eV": 1.07}, "shares_at_the_fermi_level_percent": {"Ir 5d": 44, "Rh 4d": 41, "Fe 3d": 9, "the rest": 6}, "states_at_the_fermi_level_per_eV_per_atom_of_its_element": {"Fe 3d": 0.69, "Rh 4d": 1.08, "Ir 5d": 0.86}}, "structure": {"cell": {"a": 18.11, "b": 2.704, "c": 4.673, "beta": 104.55}, "sites": [["Fe", "2a", 0, 0, 0], ["Rh", "2d", 0, 0.5, 0.5], ["Rh", "4i", 0.2489, 0, 0.2496], ["Ir", "4i", 0.1246, 0, 0.4617], ["Ir", "4i", 0.3772, 0, 0.04]], "relaxed_in": "r²SCAN", "starting_structure": "a calculated one from the Alexandria database"}, "ground_state": {"method": "r²SCAN", "program": "our DFT code", "energy_above_hull_meV_per_atom": 26, "magnetic_order": "antiferromagnetic"}, "notes_on_the_results": {"notes": ["Within 1.5 eV of the Fermi level the density of states, per eV and atom and averaged over about 0.1 eV, is highest (1.18) at −0.95 eV. Within 1.5 eV of the Fermi level it is lowest (0.87) at the upper end of that range."]}, "run_times": {"this_property": ["Our DFT code, r²SCAN single point with density of states (16 atoms, 676 k-points, 4,608-point k-mesh for the density of states, spin-polarised): 4.0 min on 16 vCPUs (AMD EPYC)."]}}